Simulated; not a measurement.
{"formula": "Ta4Rh5Ir", "space_group": "P-1", "property": "optical response and colour of a metal", "method": {"name": "r²SCAN", "program": "dft", "known_error": "In our tests on 21 metals, its reflectance near 633 nm missed the measured one by 4 percentage points in the median, but by 19 to 28 in copper, TiN and AuAl₂, and in an earlier test by 38 in VN."}, "notes": ["The spectrum is that of independent particles, without local fields or spin–orbit coupling. The free electrons' damping isn't calculated, but taken as 0.1 eV. The transitions between bands are smeared by 0.1 eV, and their lifetimes, which would smooth peaks and dips, are left out.", "A reflectance is a flat surface's at normal incidence, and the colour is that of its mirror reflection in daylight. They and ε are means over polarisations. The film is free-standing and has that mean ε, and the sunlight is AM1.5G. The sphere is far smaller than the wavelength, and a value for a range is a mean over photon energy.", "The lowest plasmon is taken as the first energy at which ε₁ rises through zero with an ε₂ under 2, or under 5 if that zero is sharp."], "structure": {"cell": {"a": 4.761, "b": 5.534, "c": 6.351, "alpha": 76.18, "beta": 74.03, "gamma": 75.53}, "sites": [["Ta", "2i", 0.1959, 0.8144, 0.6245], ["Ta", "2i", 0.3713, 0.6231, 0.1929], ["Rh", "1a", 0, 0, 0], ["Rh", "2i", 0.2166, 0.3115, 0.5948], ["Rh", "2i", 0.3915, 0.0991, 0.2077], ["Ir", "1c", 0, 0.5, 0]], "relaxed_in": "r²SCAN", "starting_structure": "a calculated one from the Alexandria database"}, "values": {"unscreened_plasma_energy_of_free_electrons_eV": 3.34, "least_unscreened_plasma_energy_over_polarisations_eV": 2.99, "polarisation_of_plasmon_and_onset": "in the direction in which the crystal conducts best", "lowest_plasmon_eV": null, "interband_onset_eV": null, "reflectance_percent": {"450 nm": 56, "550 nm": 56, "633 nm": 58, "650 nm": 58}, "permittivity_at_633_nm": {"ε1": 4.4, "ε2": 30}, "interband_ε2": {"0.5 eV": 87, "0.75 eV": 59, "1 eV": 43, "1.25 eV": 36, "1.5 eV": 34, "2 eV": 29, "3 eV": 23, "5 eV": 15}, "colour_CIELAB": {"L*": 80, "a*": 1, "b*": 0, "C*": 1}, "sunlight_absorbed_by_an_opaque_piece_percent": 40, "daylight_through_a_10_nm_film_percent": 15, "width_of_hyperbolic_range_eV": 0.0, "absorption_of_a_small_sphere_in_water_um2_per_um3": {"400 to 700 nm": 9.3, "700 to 1350 nm": 3.8}, "mean_interband_ε2_from_800_to_2500_nm": 48}, "ground_state": {"method": "r²SCAN", "program": "dft", "energy_above_hull_meV_per_atom": 46, "magnetic_order": "none"}, "notes_on_the_results": {"notes": ["The free electrons' plasma energy is 3.34 eV (3.7 at 27° from b, 3.2 at 14° from c and 3.0 nearly perpendicular to the bc plane). The plasmon is given for light polarised in the direction in which the crystal conducts best. That polarisation's ε₁ first rises through zero at 1.02 eV, but with an ε₂ of 41 that is too damped to count as a plasmon. That polarisation has no plasmon up to 24 eV.", "For light polarised in the direction in which the crystal conducts best, the ε₂ of the transitions between bands is already over 1 at 0.3 eV, the lowest energy that is looked at, so no onset is given.", "At 633 nm, depending on the polarisation, the reflectance runs from 57 to 59%, a contrast of 3 points by the unrounded values.", "The absorption of a small sphere of it in water has no strong, clear peak between 0.5 and 5 eV, but rises to 36 μm² per μm³ by 5 eV. The sphere's plasmon needs ε₁ near −3.5 and a small ε₂.", "From 2.63 eV to 4.37 eV, ε₁ is negative for one polarisation and positive for another, and that is the widest of several such stretches. But to count as hyperbolic it has to be larger in size than ε₂ in both, and no such range is 0.05 eV wide. Within that stretch it comes nearest at 3.35 eV, where ε is −4.3 + 22i at 44° from b and 3.9 + 21i at 33° from a."]}, "run_times": {"this_property": ["r²SCAN single point with independent-particle optics (10 atoms, 378 k-points, 175 bands, k·p interpolation between the k-points): 52 s on 16 vCPUs (AMD EPYC)."]}}